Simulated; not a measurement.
{"formula": "Ti2Ta4Ge3C3", "space_group": "C2/c", "property": "orbital make-up of the electronic states", "method": {"name": "r²SCAN, with Löwdin's projections of the states", "program": "our DFT code", "known_error": "In our tests on 61 crystals, our DFT code and VASP agreed within 0.05 eV on a centre and 1 point on a share nine times in ten, but another choice of orbitals often changes a share by 10 to 60% of itself, and typically moves a centre by 0.1 eV, or by 0.3 for an early metal's d and 0.7 for a metal's p."}, "notes": ["Our DFT code projects the states on free atoms' orbitals, made orthogonal by Löwdin's method, and our own script averages over energy, so counts and shares are approximate.", "A shell's centre is the mean energy of the middle 80% of its filled states, over all its element's atoms, and its marks are the means around their 10% and 90% points. Its count includes its share of the bonds, so a formally empty shell has one too.", "Energies are from the Fermi level, and states are counted down to −17 eV. A shell may have gaps between its marks, so its centre is a mean and needn't be a level. Weight in a distant band can pull a mark far out, and the centre too.", "Densities of states are of both spins, and are converged to about 5%, except beside narrow peaks and in dips. Those at the Fermi level are averaged over about 0.1 eV, so beside a steep edge they take in its tail.", "The rest of the states lies in shells that aren't named, such as most elements' outer s, or in no orbital, as between the atoms. Most metals' empty p shells aren't projected on, so their neighbours' counts and shares take in part of that weight.", "These states are calculated without spin–orbit coupling, which would split Ta 5d."], "structure": {"cell": {"a": 9.498, "b": 5.507, "c": 13.073, "beta": 104}, "sites": [["Ti", "8f", 0.0519, 0.0821, 0.909], ["Ta", "8f", 0.1142, 0.4143, 0.0929], ["Ta", "8f", 0.2204, 0.4177, 0.407], ["Ge", "4e", 0, 0.5954, 0.25], ["Ge", "8f", 0.161, 0.0784, 0.2503], ["C", "4c", 0.25, 0.25, 0], ["C", "8f", 0.0824, 0.2473, 0.5]], "relaxed_in": "r²SCAN", "starting_structure": "a calculated one from the Open Quantum Materials Database"}, "values": {"filled_shells": {"Ti 3d": {"electrons_per_atom": 2.9, "centre_eV": -2.84, "lower_mark_eV": -7.4, "upper_mark_eV": -0.4}, "Ta 5d": {"electrons_per_atom": 3.9, "centre_eV": -3.71, "lower_mark_eV": null, "upper_mark_eV": -0.7}, "Ge 4s": {"electrons_per_atom": 1.4, "centre_eV": -9.18, "lower_mark_eV": -11.2, "upper_mark_eV": -5.1}, "Ge 4p": {"electrons_per_atom": 2.9, "centre_eV": -3.58, "lower_mark_eV": -7.5, "upper_mark_eV": -1.3}, "C 2p": {"electrons_per_atom": 3.3, "centre_eV": -4.76, "lower_mark_eV": -6.4, "upper_mark_eV": -3.2}}, "states_at_the_fermi_level_per_eV_per_atom": 0.51, "mean_states_per_eV_per_atom_in_ranges_from_the_fermi_level": {"−1.5 to 0 eV": 0.35, "−0.3 to 0 eV": 0.48, "0 to 0.3 eV": 0.44, "0 to 1.5 eV": 0.47}, "shares_at_the_fermi_level_percent": {"Ta 5d": 45, "Ti 3d": 33, "Ge 4p": 15, "C 2p": 3, "Ge 4s": 1, "the rest": 2}, "states_at_the_fermi_level_per_eV_per_atom_of_its_element": {"Ti 3d": 1.02, "Ta 5d": 0.69, "Ge 4s": 0.026, "Ge 4p": 0.31, "C 2p": 0.071}}, "ground_state": {"method": "r²SCAN", "program": "our DFT code", "energy_above_hull_meV_per_atom": 0, "magnetic_order": "none"}, "notes_on_the_results": {"notes": ["Part of Ta 5d lies far down, among the s bands, which pull its lower mark down to −9.0 eV, so that isn't given as a value.", "Within 1.5 eV of the Fermi level the density of states, per eV and atom and averaged over about 0.1 eV, is highest (0.57) at +1.05 eV. Within 1.5 eV of the Fermi level it is lowest (0.24) at −1.05 eV."]}, "run_times": {"this_property": ["Our DFT code, r²SCAN single point with density of states (24 atoms, 192 k-points, 1,176-point k-mesh for the density of states): 83 s on 16 vCPUs (AMD EPYC)."]}}